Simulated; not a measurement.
{"material": "amorphous Y₃₉Si₃₃Al₂₈ oxide", "nominal_atomic_percent": {"Al": 10.51, "O": 62.48, "Si": 12.38, "Y": 14.63}, "how_its_cells_were_made": "The learned potential PET-MAD-S 1.6 cooled 6 melts of about 98 atoms (starting temperature 3800 to 4300 K) at 84 to 94 K/ps, with its pressure corrected to DFT's, to 45% of their starting temperature, and then to 300 K in a few ps. VASP, in r²SCAN+rVV10 without spin, then relaxed each glass's atoms and volume at 0 K. Springs kept the hot anions from pairing. So fast a quench leaves more disorder than a real glass has, and the composition may really crystallise or unmix.", "cell": "Number 6 of 6. One cell's values scatter about the glass's.", "atoms_in_the_cell": {"Al": 10, "O": 60, "Si": 12, "Y": 14}, "structure": {"method": "A learned potential's quench, last relaxed in r²SCAN+rVV10 by our DFT code.", "cubic_cell_side_angstrom": 10.596, "positions_angstrom": {"Al": [[5.32, 3.48, 9.16], [10.05, 2.11, 7.62], [7.44, 3.4, 3.89], [5.22, 5.27, 1.29], [7.79, 4.61, 7.83], [9.41, 8.4, 1.69], [1.51, 5.76, 6.37], [1.98, 10.3, 4.35], [7.31, 9.93, 3.66], [3.61, 0.44, 6.46]], "O": [[4.25, 6.84, 4.76], [10.23, 9.85, 1.18], [8.35, 5.46, 6.39], [7.76, 0.14, 8.13], [7.83, 3.25, 2.21], [1.13, 2.8, 7.68], [0.26, 9.95, 4.57], [6.39, 10.5, 2.26], [9.98, 3.56, 0.67], [0.77, 9.04, 8.08], [1.46, 2.27, 1.23], [2.78, 4.71, 5.17], [5.87, 4.02, 0.18], [6.48, 4.74, 4.51], [4.34, 4.58, 2.59], [1.12, 6.73, 4.82], [1.59, 4.17, 9.97], [3.19, 8.15, 2.85], [3.5, 9.56, 5.02], [6.1, 10.24, 10.1], [10.43, 0.7, 8.6], [4.6, 7.39, 8.71], [1.83, 10.48, 10.23], [4.49, 1.97, 6.13], [2.57, 7.33, 6.97], [2.67, 4.89, 7.67], [3.93, 8.92, 0.2], [0.41, 6.43, 7.71], [3.99, 1.46, 1.11], [9.26, 7.91, 5.14], [0.22, 1.86, 3.63], [3.01, 2.43, 3.44], [5.02, 10.38, 7.38], [0.24, 4.52, 5.89], [0.1, 7.68, 2.69], [9.79, 1.14, 6.06], [6.92, 7.74, 10.08], [7.44, 10.05, 5.47], [8.63, 8.1, 8.29], [8.58, 3.03, 7.83], [5.74, 8.62, 3.77], [8.72, 0.53, 3.46], [9.27, 7.19, 0.36], [2.12, 0.9, 5.57], [6.28, 2.08, 4.05], [2.58, 0.29, 7.95], [2.1, 7.49, 9.69], [5.98, 4.46, 7.86], [1.32, 4.89, 1.94], [6.62, 6.2, 1.84], [7.99, 8.5, 2.7], [8.81, 3.29, 4.9], [8.22, 5.57, 9.29], [6.04, 1.88, 9.0], [2.22, 0.11, 2.61], [7.96, 1.36, 0.15], [4.07, 6.38, 0.55], [6.26, 7.31, 6.51], [9.36, 5.72, 3.99], [3.63, 2.87, 9.03]], "Si": [[1.22, 10.5, 8.74], [0.97, 3.83, 0.82], [7.14, 0.76, 9.51], [9.34, 4.73, 5.36], [2.71, 1.62, 2.09], [3.73, 7.48, 10.03], [1.46, 7.54, 8.14], [4.2, 8.34, 4.16], [9.98, 0.76, 4.46], [2.23, 3.64, 8.58], [10.29, 7.13, 4.18], [8.36, 7.19, 9.58]], "Y": [[6.15, 1.86, 1.68], [6.55, 1.24, 6.45], [4.49, 6.14, 6.89], [8.23, 4.93, 0.89], [6.32, 8.73, 8.08], [7.11, 6.85, 4.59], [4.62, 3.52, 4.53], [2.68, 5.92, 3.23], [1.74, 9.02, 1.25], [9.36, 9.43, 6.74], [4.04, 0.48, 9.62], [9.73, 1.43, 1.52], [1.51, 2.86, 5.13], [6.01, 8.53, 1.33]]}}, "density": {"method": "The volume that VASP's r²SCAN+rVV10 gave after the learned potential's quench.", "known_error": "It was 4% from the measured density (root mean square) in 45 oxide glasses and dense films.", "g_per_cm3": 3.92}, "thermal_conductivity": {"method": "Calculated by the harmonic theory of Allen and Feldman, in r²SCAN+rVV10 without spin, by our plane-wave PAW DFT code. That relaxed the cell's atoms again at its volume, to 0.003 eV/Å, and found its force constants by perturbation theory, at 500 eV and Γ. They were interpolated to 4×4×4 wavevectors, with the long-ranged forces of the Born charges. A mode's diffusivity sums its couplings to the others by the heat flux, and we gave that sum's delta function a Gaussian's standard deviation of 1.4 meV, which is four spacings of the lower half of the modes. The modes have Bose–Einstein statistics, and the structure is frozen at every temperature. Anharmonicity, the long free paths of sound waves, any electrons' heat and a film's interfaces are left out.", "known_error": "It usually reads low, and it failed its check on films. For about 55 bulk oxide glasses at room temperature, it gave a median 0.8 of the measured value, and 0.65 to 1.1 for eight in ten. About a quarter of those were measured as diffusivities, which we multiplied by our own heat capacities. For 19 oxide and nitride films the median was 0.8 too, but that range was 0.5 to 1.6, and it predicted the changes between one laboratory's films no better than assuming none. In–Zn and In–Ga–Zn oxides read 0.45 to 0.75, and no oxide of Hf or Zr could be checked. Other temperatures are nearly unchecked, and the cold values can be much lower still, as Si₃N₄'s was at 100 K.", "at_300_k_w_per_m_k": 0.921, "along_x_y_and_z_at_300_k_w_per_m_k": [0.945, 0.913, 0.905], "by_temperature_w_per_m_k": {"100 K": 0.453, "150 K": 0.638, "200 K": 0.767, "250 K": 0.856, "300 K": 0.921, "400 K": 1.0, "500 K": 1.05, "600 K": 1.08}}, "dielectric_response": {"method": "Perturbation theory in r²SCAN+rVV10 by our DFT code, on a shifted 2×2×2 mesh, with the ions' part from the harmonic modes at Γ. One soft mode can dominate that part in a cell.", "known_error": "These weren't themselves checked against measurements. In 356 oxide cells both constants were a median 2% above those of a method in VASP, whose static constant erred by about 25% against measured oxides. That one was 1.6 to 1.8 times too high for five of nine films with much La or Zr, and only 0.4 to 0.6 of the four highest measured constants, those of Nb₂O₅, SrTa₂O₆, LaLuO₃ and a bismuth borate.", "electronic_dielectric_constant": 3.14, "static_dielectric_constant": 10.8, "mean_born_charges_e": {"Al": 2.76, "O": -1.97, "Si": 3.23, "Y": 3.7}}, "run_times": ["r²SCAN+rVV10 relaxation, perturbation theory with a field and Allen–Feldman sums in our DFT code (96 atoms): 470 s on 16 vCPUs (AMD EPYC)."]}